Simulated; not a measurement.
{"fragment": "C2H4", "formula": "C2H4", "face": "HfN(100)", "about": "Part of a network of reactions for the thermal atomic layer deposition of HfN on itself. The slab was cut from the crystal at rev-vdW-DF2's lattice (a = 4.529 Å), and is 6.9 Å thick, with its lowest 50% of atoms held and Hf and N outermost. In rev-vdW-DF2 it had the lowest surface energy of 6 endings with the film's own formula, of 6 low-index faces that aren't polar, each in its smallest cell. In rev-vdW-DF2's tests of this slab with Cl, CO and an adatom, a finer k-mesh than the energies' moved an energy of adsorption by up to 0.02 eV (1.1%), a wider cell (where the site was the same) by 0.01 eV (0.6%), and more held layers by 0.07 eV (3.0%), where the percentages are of those energies' mean size. Its low work function can bring the program's warning of density in the vacuum, but 7.5 Å more vacuum moved the energies of NH₃, NH₂ and Br by at most 0.001 eV (0.1% of their binding). Vibrations are taken on a rigid slab, so by the reduced mass the stretch of a bond to one of its N, other than H's, can be a quarter or more too low.", "method": "Plane-wave PAW DFT. rev-vdW-DF2 made the structures and vibrations, from starts that learned potentials proposed, and r²SCAN+rVV10, optB88-vdW and RPBE are single points on those structures. optB88-vdW is close kin to rev-vdW-DF2, so their agreement shows little, and RPBE has no dispersion, so it binds large fragments too weakly. A star marks what is adsorbed. Each fragment is alone in its cell on a clean face, where a film that grows is crowded and rough. Energies are electronic, with no zero-point energy unless they say so. The slab is Hf40N40, with its lowest 40 atoms held, in a cell of 1.03 nm² by 22.5 Å, with a dipole correction. Its k-mesh is 2×2 shifted for structures and 3×3 for energies, which are extrapolated from a Gaussian smearing of 0.2 eV. Each energy had a search for lower electronic states. rev-vdW-DF2's also tested for a magnet, and the other methods have spin only where it found one. Free molecules and solids were relaxed in rev-vdW-DF2 too, in cells and meshes of their own, and each method has one cutoff for them and the slab. Atoms count as bonded within 1.22 times the sum of their covalent radii plus 0.1 Å, and hollows of different stacking aren't told apart. Wavenumbers are with the slab held still, so by the reduced mass the stretch of a bond to one of its atoms is too low, by up to about half where that atom is much the lighter.", "search": "The learned potential PET-MAD relaxed 40 starts, which were made by docking it at random sites. It then tried 16 changes to the lowest. Another learned potential relaxed 96 more starts. DFT relaxed 3 of the proposed structures.", "known_errors": ["Against 9 binding energies of H, O and small molecules on Ru, Rh and Ir, derived from measurements, the mean absolute error was 0.33 eV (29% of the mean size) in rev-vdW-DF2, 0.49 (43%) in r²SCAN+rVV10, 0.33 (29%) in optB88-vdW and 0.29 (25%) in RPBE. In rev-vdW-DF2, all of them were too strong. RPBE's error is mostly that of NH₃ and two alkanes, which it binds too weakly or not at all. In rev-vdW-DF2, 7 differences between them of over 0.2 eV (0.61 on average) were 25% off, and 100% had the right sign. So rev-vdW-DF2 missed our pass mark (0.2 eV and 25%, with differences under 50% off and 85% right in sign). Trends between faces are barely tested. No measured case had a halogen, a precursor or a large ligand, or was on Mo or a compound.", "A random 75 early fragments were searched again, about three times as hard and from another seed. In rev-vdW-DF2 that found a state over 0.1 eV lower (3% of a mean formation energy) in 6 of them, by at most 0.8 eV. The larger ones among them had had about 50 to 65 starts on PET-MAD, where later ones have 112."], "adsorption_energy_eV": {"reaction": "C2H4(g) → C2H4*", "rev-vdW-DF2": -0.98, "r²SCAN+rVV10": -1.46, "optB88-vdW": -1.14, "RPBE": -0.53, "range": "0.93 eV, 91% of their mean size (0.48 eV without RPBE)", "signs": "agree"}, "formation_energy_eV": {"reaction": "2 CH4(g) → C2H4* + 2 H2(g)", "rev-vdW-DF2": 1.37, "r²SCAN+rVV10": 1.16, "optB88-vdW": 1.17, "RPBE": 1.89, "range": "0.73 eV, 52% of their mean size (0.21 eV without RPBE)", "signs": "agree"}, "desorption": {"about": "Whole, by detailed balance with an ideal gas, assuming that every collision sticks with no barrier, on 15 sites a nm². It may react sooner. The adsorbate's atoms vibrate harmonically on a rigid slab, with imaginary modes and those under 50 cm⁻¹ raised to that, which understates the entropy of what is loosely bound.", "°C": [200, 300, 400], "rev-vdW-DF2_zero_point_change_on_adsorbing_eV": -0.03, "free_energy_of_adsorption_at_10_Pa_eV": {"rev-vdW-DF2": [0.16, 0.4, 0.64], "r²SCAN+rVV10": [-0.32, -0.07, 0.17], "optB88-vdW": [0.0, 0.24, 0.48], "RPBE": [0.61, 0.85, 1.09]}, "log10_rate_constant_per_s": {"rev-vdW-DF2": [5.9, 7.7, 8.9], "r²SCAN+rVV10": [0.8, 3.5, 5.3], "optB88-vdW": [4.2, 6.3, 7.7], "RPBE": [10.7, 11.6, 12.3], "range": [9.9, 8.1, 7.0], "range_without_RPBE": [5.1, 4.2, 3.6]}}, "in_rev-vdW-DF2": {"bonded": "C to 1 Hf (×2)", "bonds_to_the_slab_Å": {"C1–Hf(s)": [2.29], "C4–Hf(s)": [2.29]}, "own_bonds_Å": {"C1–H2": 1.11, "C1–H3": 1.11, "C1–C4": 1.56, "C4–H5": 1.11, "C4–H6": 1.11}, "bader_charge_e": -1.09, "bader_charges_e": {"C1": -0.43, "H2": -0.06, "H3": -0.05, "C4": -0.43, "H5": -0.06, "H6": -0.05}, "work_function_eV": {"clean": 2.87, "with_it": 3.44}, "d_band_centre_of_the_bonded_atoms_when_clean_eV": 1.44, "largest_move_of_a_slab_atom_Å": 0.26, "wavenumbers_cm-1": "124 148 161 392 393 436 468 859 905 952 1077 1151 1345 1357 2831 2842 2875 2890", "poses_and_their_eV_above_it_on_the_structures_mesh": [["C to 1 Hf (×2)", 0.0], ["C to 1 Hf; C to 2 Hf", 0.02], ["C to 1 Hf (×2)", 0.34]], "structure_Å": "C1 0.00 0.00 2.26; H2 0.13 -1.06 2.58; H3 -0.68 0.44 3.02; C4 1.40 0.70 2.26; H5 1.27 1.75 2.58; H6 2.08 0.25 3.01; Hf(s) -0.82 -0.15 0.12; Hf(s) 2.22 0.85 0.12"}, "run_times": ["a search for a fragment's poses with the learned potential PET-MAD (86 atoms): 85 s on 16 vCPUs (AMD EPYC).", "relaxations with a learned potential, and not DFT (86 atoms): 12 s on one shared H100.", "rev-vdW-DF2 relaxation of a slab, 4 runs (80 to 86 atoms): 41 to 514 s each on 16 vCPUs (AMD EPYC, Intel Xeon).", "rev-vdW-DF2 single point on a slab, with a search for lower electronic states, 4 runs (80 to 86 atoms): 29 to 1,115 s each on 16 vCPUs (AMD EPYC, Intel Xeon).", "r²SCAN+rVV10 single point on a slab, with a search for lower electronic states, 2 runs (80 to 86 atoms): 399 to 430 s each on 16 vCPUs (Intel Xeon).", "optB88-vdW single point on a slab, with a search for lower electronic states, 2 runs (80 to 86 atoms): 86 to 164 s each on 16 vCPUs (AMD EPYC, Intel Xeon).", "RPBE single point on a slab, with a search for lower electronic states, 2 runs (80 to 86 atoms): 51 to 74 s each on 16 vCPUs (AMD EPYC, Intel Xeon).", "rev-vdW-DF2 force constants of an adsorbate by finite differences in the DFT code (86 atoms): 799 s on 16 vCPUs (AMD EPYC)."]}